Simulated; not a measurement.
{"formula": "Ba3AuIn2", "space_group": "C2/c", "property": "orbital make-up of the electronic states", "method": {"name": "r²SCAN, with Löwdin's projections of the states", "program": "our DFT code", "known_error": "In our tests on 61 crystals, our DFT code and VASP agreed within 0.05 eV on a centre and 1 point on a share nine times in ten, but another choice of orbitals often changes a share by 10 to 60% of itself, and typically moves a centre by 0.1 eV, or by 0.3 for an early metal's d and 0.7 for a metal's p."}, "notes": ["Our DFT code projects the states on free atoms' orbitals, made orthogonal by Löwdin's method, and our own script averages over energy, so counts and shares are approximate.", "A shell's centre is the mean energy of the middle 80% of its filled states, over all its element's atoms, and its marks are the means around their 10% and 90% points. Its count includes its share of the bonds, so a formally empty shell has one too.", "Energies are from the Fermi level, and states are counted down to −12 eV, or −17 for Ba 5p, In 5s and In 5p. A shell may have gaps between its marks, so its centre is a mean and needn't be a level. Weight in a distant band can pull a mark far out, and the centre too.", "Densities of states are of both spins, and are converged to about 5%, except beside narrow peaks and in dips. Those at the Fermi level are averaged over about 0.1 eV, so beside a steep edge they take in its tail.", "The rest of the states lies in shells that aren't named, such as most elements' outer s, or in no orbital, as between the atoms. Most metals' empty p shells aren't projected on, so their neighbours' counts and shares take in part of that weight.", "The empty d shell of Ba is projected on for the shares, and not for the counts.", "The d shell of Ba is wide enough to take in part of the neighbours' states, so its weight at the Fermi level can be too high.", "These states are calculated without spin–orbit coupling, which would split Au 5d, Ba 5p and In 5p."], "values": {"filled_shells": {"Ba 5p": {"electrons_per_atom": 6.0, "centre_eV": -14.33, "lower_mark_eV": -14.7, "upper_mark_eV": -14.1}, "Au 5d": {"electrons_per_atom": 9.8, "centre_eV": -4.49, "lower_mark_eV": -4.9, "upper_mark_eV": -4.2}, "In 5s": {"electrons_per_atom": 1.5, "centre_eV": -5.23, "lower_mark_eV": -6.6, "upper_mark_eV": -2.5}, "In 5p": {"electrons_per_atom": 3.0, "centre_eV": -1.37, "lower_mark_eV": -5.8, "upper_mark_eV": -0.2}}, "states_at_the_fermi_level_per_eV_per_atom": 0.64, "mean_states_per_eV_per_atom_in_ranges_from_the_fermi_level": {"−1.5 to 0 eV": 0.7, "−0.3 to 0 eV": 0.65, "0 to 0.3 eV": 0.81, "0 to 1.5 eV": 0.94}, "shares_at_the_fermi_level_percent": {"Ba 5d": 46, "In 5p": 43, "Au 5d": 1, "In 5s": 1, "the rest": 9}, "states_at_the_fermi_level_per_eV_per_atom_of_its_element": {"Ba 5d": 0.58, "Au 5d": 0.049, "In 5s": 0.017, "In 5p": 0.83}}, "structure": {"cell": {"a": 11.27, "b": 11.903, "c": 7.289, "beta": 107.71}, "sites": [["Ba", "4e", 0, 0.0967, 0.25], ["Ba", "8f", 0.1602, 0.3883, 0.067], ["Au", "4e", 0, 0.8089, 0.25], ["In", "8f", 0.1671, 0.3085, 0.5852]], "relaxed_in": "r²SCAN", "starting_structure": "a calculated one from the Alexandria database"}, "ground_state": {"method": "r²SCAN", "program": "our DFT code", "energy_above_hull_meV_per_atom": 59, "magnetic_order": "none"}, "notes_on_the_results": {"notes": ["Within 1.5 eV of the Fermi level the density of states, per eV and atom and averaged over about 0.1 eV, is highest (1.15) at +1.10 eV. Within 1.5 eV of the Fermi level it is lowest (0.43) at the lower end of that range."]}, "run_times": {"this_property": ["Our DFT code, r²SCAN single point with density of states, 2 runs (12 atoms, 5×5×5 k-mesh, 810-point k-mesh for the density of states): 83 to 85 s each on 16 vCPUs (AMD EPYC).", "Of these, the runs added for the analysis of the shells (methods run: r²SCAN) used 22 vCPU-minutes.", "Of these, the runs added for the analysis of the Fermi level (methods run: r²SCAN) used 23 vCPU-minutes.", "A calculation may also rest on runs that weren't added for it."]}}